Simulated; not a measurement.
{"formula": "Mg2CrTi3S8", "space_group": "R-3m", "property": "phonon spectrum", "method": {"name": "harmonic phonons by finite displacements in r²SCAN", "program": "Our DFT code for the forces and phonopy 4.13 for the interpolation, with our own scripts for the force constants and sums", "known_error": "In our tests of r²SCAN, 11 of 136 crystals with a measured structure had an imaginary mode, and in 7 crystals whose lowest mode was at 20i to 73i cm⁻¹, VASP's lay within 9 cm⁻¹ of it."}, "notes": ["The force constants are from frozen waves at 4 distinct wavevectors, on a superlattice that is at least 14 Å across.", "The electrons are smeared by 0.15 eV, which weakens any anomaly that comes from the Fermi surface.", "The zone's boundary is listed only where a wave doubles the cell.", "The k-points can move a metal's low modes far: in our tests a denser mesh raised one by half in one metal, and made a large imaginary one real in another.", "The dispersion's lines are in the reciprocal axes of the conventional cell, and run from Γ up to the wave that doubles the primitive cell. A point with * is interpolated, which is least sure for the lowest branches, and can make a real mode imaginary.", "A negative frequency is an imaginary one.", "Wavevectors q are in the reciprocal axes of the conventional cell.", "The remaining notes are on the crystal's structure and ground state.", "Without a U, r²SCAN can turn an insulating sulfide or selenide with moments into a metal, as r²SCAN did GaV₄S₈ in our tests, though most such metals had no gap in HSE06 either.", "r²SCAN can give a metal moments that are too large, or that the real one lacks, and can choose the wrong order."], "caution": "Some of these results are doubtful; see the notes after them.", "values": {"has_imaginary_modes": true, "most_imaginary_frequency_cm-1": -263, "most_imaginary_at": "q = (0, 1/2, 1)", "highest_frequency_cm-1": 397, "optical_frequencies_at_gamma_cm-1": [105, 105, 116, 117, 117, 121, 137, 158, 158, 178, 178, 187, 210, 210, 220, 220, 230, 233, 246, 246, 258, 258, 259, 264, 264, 276, 276, 276, 302, 302, 309, 366, 373, 373, 375, 377, 377, 378, 387], "frequencies_at_zone_boundary_cm-1": {"q = (0, 1/2, 1)": [-263, 57, 63, 71, 86, 97, 114, 125, 125, 127, 163, 172, 182, 183, 195, 195, 201, 212, 216, 229, 229, 233, 240, 245, 246, 247, 247, 257, 259, 263, 263, 275, 276, 301, 342, 353, 368, 369, 373, 380, 389, 394], "q = (1/2, 0, 1/2)": [-63, 57, 58, 90, 93, 101, 103, 108, 132, 136, 148, 150, 172, 195, 202, 205, 209, 221, 221, 228, 234, 235, 236, 237, 243, 249, 252, 262, 263, 264, 269, 270, 274, 278, 346, 369, 371, 373, 376, 379, 386, 393], "q = (0, 0, 3/2)": [57, 57, 71, 71, 107, 125, 125, 133, 133, 134, 143, 159, 188, 214, 214, 217, 217, 220, 222, 232, 232, 239, 239, 251, 251, 255, 255, 261, 262, 262, 273, 274, 296, 296, 329, 370, 370, 371, 371, 387, 390, 397]}, "dispersion_cm-1": {"(ζ, 0, 0)": {"ζ = 0": [0, 0, 0, 105, 105, 116, 117, 117, 121, 137, 158, 158, 178, 178, 187, 210, 210, 220, 220, 230, 233, 246, 246, 258, 258, 259, 264, 264, 276, 276, 276, 302, 302, 309, 366, 373, 373, 375, 377, 377, 378, 387], "ζ = 3/4*": [-90, 42, 67, 87, 91, 97, 113, 119, 122, 128, 135, 175, 176, 202, 206, 209, 210, 216, 219, 228, 230, 232, 236, 239, 248, 249, 257, 262, 267, 269, 272, 279, 288, 289, 342, 369, 369, 373, 373, 384, 388, 391], "ζ = 3/2": [-263, 57, 63, 71, 86, 97, 114, 125, 125, 127, 163, 172, 182, 183, 195, 195, 201, 212, 216, 229, 229, 233, 240, 245, 246, 247, 247, 257, 259, 263, 263, 275, 276, 301, 342, 353, 368, 369, 373, 380, 389, 394]}, "(ζ, ζ, 0)": {"ζ = 0": [0, 0, 0, 105, 105, 116, 117, 117, 121, 137, 158, 158, 178, 178, 187, 210, 210, 220, 220, 230, 233, 246, 246, 258, 258, 259, 264, 264, 276, 276, 276, 302, 302, 309, 366, 373, 373, 375, 377, 377, 378, 387], "ζ = 1/3*": [-160, -34, -26, 74, 94, 98, 104, 115, 125, 130, 154, 157, 186, 190, 196, 199, 208, 217, 221, 224, 226, 230, 230, 244, 244, 247, 247, 250, 260, 261, 266, 270, 276, 284, 350, 356, 370, 373, 373, 378, 388, 394], "ζ = 1/2": [-263, 57, 63, 71, 86, 97, 114, 125, 125, 127, 163, 172, 182, 183, 195, 195, 201, 212, 216, 229, 229, 233, 240, 245, 246, 247, 247, 257, 259, 263, 263, 275, 276, 301, 342, 353, 368, 369, 373, 380, 389, 394]}, "(0, 0, ζ)": {"ζ = 0": [0, 0, 0, 105, 105, 116, 117, 117, 121, 137, 158, 158, 178, 178, 187, 210, 210, 220, 220, 230, 233, 246, 246, 258, 258, 259, 264, 264, 276, 276, 276, 302, 302, 309, 366, 373, 373, 375, 377, 377, 378, 387], "ζ = 3/4*": [30, 30, 88, 96, 96, 109, 123, 123, 130, 137, 137, 165, 173, 198, 198, 213, 213, 223, 223, 228, 234, 243, 243, 255, 255, 259, 261, 261, 272, 272, 273, 291, 299, 299, 347, 372, 372, 373, 373, 384, 385, 391], "ζ = 3/2": [57, 57, 71, 71, 107, 125, 125, 133, 133, 134, 143, 159, 188, 214, 214, 217, 217, 220, 222, 232, 232, 239, 239, 251, 251, 255, 255, 261, 262, 262, 273, 274, 296, 296, 329, 370, 370, 371, 371, 387, 390, 397]}}, "density_of_states": {"bin_width_cm-1": 20, "percent_of_modes": [0, 1, 2, 3, 3, 7, 5, 3, 3, 5, 8, 11, 12, 11, 4, 0, 0, 2, 11, 6], "percent_imaginary": 2.8}, "mean_frequency_cm-1": null, "zero_point_energy_meV_per_atom": null, "vibrational_entropy_J_per_K_mol_atoms": null, "isochoric_heat_capacity_J_per_K_mol_atoms": null}, "structure": {"cell": {"a": 7.257, "c": 18.107}, "sites": [["Mg", "6c", 0, 0, 0.3747], ["Cr", "3a", 0, 0, 0], ["Ti", "9d", 0.5, 0, 0.5], ["S", "6c", 0, 0, 0.2412], ["S", "18h", 0.1518, 0.8482, 0.0853]], "relaxed_in": "r²SCAN", "starting_structure": "a calculated one from the Materials Project"}, "ground_state": {"method": "r²SCAN", "program": "our DFT code", "energy_above_hull_meV_per_atom": 61, "magnetic_order": "ferromagnetic", "kind_of_order_is_decided_in_this_method": false}, "notes_on_the_results": {"notes": ["The imaginary modes weren't calculated again with more k-points, although too few can make one where the bands are steep.", "There are imaginary modes at 2 of the 4 wavevectors that were calculated. The lowest calculated mode is 263i cm⁻¹ at q = (0, 1/2, 1). It has 65% of its kinetic energy on Ti and 29% on S, and moves the atoms mostly perpendicular to c. Ti moves furthest. So in r²SCAN the crystal would distort at 0 K, but that functional can invent such a mode in a magnetic metal. In our test it gave a stable ferromagnet (hcp Co) a mode of about 250i cm⁻¹ in two codes, where PBEsol has a real one at 266 cm⁻¹.", "The sums over the modes don't count as values, since they need every mode to be real. With every imaginary mode, which is 2.8% of all, taken as a real one of the same size, the sums over the zone give a mean frequency of 227 cm⁻¹, a zero-point energy of 42.2 meV per atom, and at 298 K an entropy of 27.1 and a heat capacity of 22.3 J/(K·mol of atoms). The lowest gap in the spectrum runs from 309 to 329 cm⁻¹.", "The forces are those of its calculated ferromagnetic order at 0 K.", "The remaining notes are on the crystal's structure and ground state.", "The magnetic order is undecided, since the lowest states are too close to rank with confidence."]}, "run_times": {"this_property": ["Our DFT code, r²SCAN single point, 49 runs (spin-polarised): from 15 s (14 atoms, 200 k-points) to 8.3 min (28 atoms, 100 k-points) on 16 vCPUs, summing to 3.2 h.", "phonopy, phonon spectrum and thermal properties from given force constants (14 atoms): 2 s on 4 vCPUs (AMD EPYC).", "phonopy, phonon density of states from given force constants (14 atoms): 1 s on 4 vCPUs (AMD EPYC).", "phonopy, phonon dispersion from given force constants (14 atoms): 2 s on 4 vCPUs (AMD EPYC).", "Together these used 52 vCPU-hours."]}}